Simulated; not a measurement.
{"formula": "Cu2ZnSiSe2S2", "space_group": "C2", "property": "point defect", "of": {"defect": "Se vacancy"}, "method": {"name": "HSE06 supercell at one k-point, with the atoms held where r²SCAN left them after a search in PBEsol, and corrected for its size", "program": "VASP 6.6.1, with our DFT code for the band gap and the permittivities, and pydefect 0.10.1 for the correction", "known_error": "Seven anion vacancies' levels were 0.5 eV from measured ones on average."}, "notes": ["Charges from +2 to −4 were calculated, in a supercell of 48 atoms whose images lie 10.1 Å apart. There, at one mean-value k-point, away from Γ, VASP relaxed 22 defect structures with PBEsol, and then, with r²SCAN, the best at each charge that the defect held. A relaxation stops, often at its first step in the second functional, once it is predicted to gain under 4 meV more in the first or 8 meV in the second, and that gain is counted. One that runs out of steps may have up to 50 meV left. The size correction (after Kumagai and Oba) uses a static permittivity of 9.2 to 10.2 by axis.", "Only the nearest neighbours are listed, so longer bonds may be left out.", "The remaining notes are on the crystal's structure and ground state.", "r²SCAN puts Cu's and Ag's filled d levels too high, so such a compound's gap is typically 0.6 to 1.1 eV too narrow, and can close."], "structure": {"cell": {"a": 12.006, "b": 5.363, "c": 5.373, "beta": 116.04}, "sites": [["Cu", "4c", 0.2502, 0, 0.2811], ["Zn", "2a", 0, 0.4911, 0], ["Si", "2b", 0, 0.0148, 0.5], ["Se", "4c", 0.1277, 0.7682, 0.8631], ["S", "4c", 0.1204, 0.2381, 0.3859]], "relaxed_in": "r²SCAN", "starting_structure": "a calculated one from the Open Quantum Materials Database"}, "values": {"host_band_gap_eV": 2.06, "stable_charges": [2, 0, -1, -2], "transition_levels": [{"charges": "+2/0", "above_valence_band_eV": 0.31, "below_conduction_band_eV": 1.75}, {"charges": "0/-1", "above_valence_band_eV": 1.17, "below_conduction_band_eV": 0.89}, {"charges": "-1/-2", "above_valence_band_eV": 1.72, "below_conduction_band_eV": 0.34}]}, "ground_state": {"method": "r²SCAN", "program": "our DFT code", "energy_above_hull_meV_per_atom": 10, "magnetic_order": "none"}, "notes_on_the_results": {"notes": ["VASP then ran HSE06 on five of the defect's structures and on the perfect cell, with the atoms held. Those are the states that were stable in r²SCAN or might become so, and the hybrid hasn't tested any other charge. The valence-band top is the perfect cell's highest level, moved by r²SCAN's step from its k-point to the true top, and the gap of 2.1 eV is HSE06's by our DFT code.", "As the Fermi level rises through the gap, the defect's charge goes from +2 to 0, then −1, then −2. (+2/0) lies 0.31 eV above the valence-band top and 1.75 eV below the conduction-band bottom. It takes more than one electron at once (negative U), and there the charge +1 lies 0.33 eV higher. (0/−1) lies 1.17 eV above the valence-band top and 0.89 eV below the conduction-band bottom. (−1/−2) lies 1.72 eV above the valence-band top and 0.34 eV below the conduction-band bottom.", "Counting from the valence-band top, the study from r²SCAN's energies, in the same gap, has (+2/0) at 0.29 eV; (0/−1) at 1.16 eV; (−1/−2) at 1.70 eV.", "At a charge of +2, its nearest Si (at first 2.30 Å away) moves about 0.9 Å outwards, its 2 nearest Cu (at first 2.42 Å away) move about 0.55 Å outwards, and its nearest Zn (at first 2.47 Å away) moves about 0.55 Å outwards. At a charge of 0, one Cu atom nearby moves 1.1 Å towards the site, and then has 1 Cu at 2.46 Å, 2 S at 2.47 to 2.87 Å, 1 Si at 2.67 Å, 1 Zn at 2.71 Å and 1 Se at 2.71 Å, while one other Cu atom moves 1.1 Å towards the site. At a charge of −1, with one unpaired electron and 61% of the atoms' spin on one Zn, two Cu and one Si, one Cu atom nearby moves 1.5 Å towards the site, and then has 1 Si at 2.37 Å, 1 Cu at 2.44 Å, 1 S at 2.45 Å and 1 Zn at 2.52 Å, while one other Cu atom moves 1.1 Å towards the site. At a charge of −2, one Cu atom nearby moves 1.6 Å towards the site, and then has 1 Cu at 2.35 Å, 1 S at 2.37 Å, 1 Si at 2.40 Å and 1 Zn at 2.43 Å, while one other Cu atom moves 1.5 Å towards the site."]}, "run_times": {"this_property": ["Our DFT code, r²SCAN single point (8 atoms, 60 k-points): 18 s on 4 vCPUs (AMD EPYC 7R13).", "Our DFT code, HSE06 single point with band energies (8 atoms, 5×5×5 k-mesh, bands at 2 k-points): 68 s on 16 vCPUs (AMD EPYC).", "Our DFT code, r²SCAN single point with band energies (8 atoms, 128 k-points, bands at 4 k-points): 18 s on 4 vCPUs (Intel Xeon 6975P-C).", "Our DFT code, r²SCAN DFPT Γ-point phonons, permittivity and Born charges with their ground state (8 atoms, 128 k-points, further k-points of its own for the field's response): 6 s on one H100 GPU.", "pydefect, finite-size charge corrections, 28 runs: 2 to 3 s each on 4 vCPUs, summing to 65 s.", "Its runs, timed or not, include those on the perfect crystal, and the semilocal search for the defect's structures."]}}